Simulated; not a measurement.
{"formula": "ZrCoSn", "space_group": "P-62m", "property": "plasma frequency and Fermi velocity", "method": {"name": "r²SCAN", "program": "The DFT code and BoltzTraP2 26.3.1", "known_error": "In our tests on 28 metals, its plasma frequencies missed the measured ones by 13% in the median and were mostly too high, most of all in the magnets Fe and FeSn, at 1.7 and 2.6 times the measured."}, "notes": ["BoltzTraP2 interpolated the bands from 406 irreducible k-points. The sums over the Fermi surface are at 300 K, without spin–orbit coupling. The plasma frequency is Drude's, unscreened. All electrons are taken to have one mean free path λ, which isn't calculated. Correlations that make electrons heavier are left out.", "These are the figures of the magnetic order that is given, and can change much with that order.", "The remaining notes are on the crystal's structure and ground state.", "r²SCAN puts the magnetic metals Cr, Fe and Co too low in energy beside many of their compounds, so one that has been made can seem unstable, most of all where that element is among its competing phases.", "r²SCAN can give a metal moments that are too large, or that the real one lacks, and can choose the wrong order."], "values": {"plasma_frequency_eV": 1.77, "rms_fermi_velocity_1e5_m_per_s": 3.16, "resistivity_times_mean_free_path_1e-16_ohm_m2": 51.7, "lowest_plasma_frequency_eV": 0.87, "highest_plasma_frequency_eV": 2.81, "resistivity_times_mean_free_path_along_best_axis_1e-16_ohm_m2": 20.8, "resistivity_times_mean_free_path_along_worst_axis_1e-16_ohm_m2": 203}, "structure": {"cell": {"a": 7.137, "c": 3.598}, "sites": [["Zr", "3f", 0.3945, 0, 0], ["Co", "1a", 0, 0, 0], ["Co", "2d", "1/3", "2/3", 0.5], ["Sn", "3g", 0.736, 0, 0.5]], "relaxed_in": "r²SCAN", "starting_structure": "a guess, made by putting other elements into another crystal's structure, and relaxing or resizing it with learned potentials"}, "ground_state": {"method": "r²SCAN", "program": "dft", "energy_above_hull_meV_per_atom": 20, "magnetic_order": "antiferromagnetic"}, "notes_on_the_results": {"notes": ["The plasma frequency is 0.87 eV in the ab plane and 2.81 along c, with a root mean square of 1.77. On their own k-mesh, these sums have 0.21 states per eV and atom at the Fermi level.", "The resistivity times λ is 203 × 10⁻¹⁶ Ω m² in the ab plane and 20.8 along c, with a harmonic mean of 51.7.", "The remaining notes are on the crystal's structure and ground state.", "The crystal's relaxation began in space group P-62c with 18 atoms in the primitive cell, and ended within 0.03 Å of the higher symmetry of space group P-62m."]}, "run_times": {"this_property": ["r²SCAN single point with band energies, 5 runs (9 atoms, 686 k-points, spin-polarised): from 30 s (bands at 63 k-points) to 73 s (bands at 320 k-points) on 16 vCPUs, summing to 3.9 min.", "BoltzTraP2, band interpolation and Boltzmann transport, 3 runs (9 atoms, 10 bands): from 4 s (406 irreducible k-points) to 5 s (150 irreducible k-points) on 4 vCPUs (AMD EPYC), summing to 14 s.", "Together these used 63 vCPU-minutes."]}}